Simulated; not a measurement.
{"formula": "AgAu5Sn", "space_group": "C2/c", "property": "electric field gradients and quadrupole couplings", "method": {"name": "r²SCAN", "program": "dft", "known_error": "These runs use's own PAW data, which differ from the ground state's."}, "notes": ["The gradients are for atoms at rest. Vzz is the tensor's principal value of largest size. A coupling is the size of eQVzz/h, for the isotope's tabulated quadrupole moment Q (Stone, IAEA, INDC(NDS)-0833, 2021). A site's number counts its element's sites in the structure's order.", "Spin–orbit coupling is left out, which can move the gradients at and beside Au and Sn. In our tests it moved some heavy elements' by next to nothing, and Bi's in Bi₂Se₃ by over half."], "caution": "Some of these results are doubtful; see the notes after them.", "structure": {"cell": {"a": 6.423, "b": 8.017, "c": 10.586, "beta": 103.96}, "sites": [["Ag", "4e", 0, 0.179, 0.25], ["Au", "4e", 0, 0.8048, 0.25], ["Au", "8f", 0.1154, 0.5053, 0.6534], ["Au", "8f", 0.1826, 0.1022, 0.5444], ["Sn", "4c", 0.25, 0.25, 0]], "relaxed_in": "r²SCAN", "starting_structure": "a calculated one from the Alexandria database"}, "values": {"sites": {"Ag": {"Vzz_1e21_V_per_m2": 4.75, "asymmetry": 0.34}, "Au1": {"Vzz_1e21_V_per_m2": 6.06, "asymmetry": 0.74, "Vzz_axis": "at 16° to its shortest bond (to Sn)", "isotope": "197Au", "quadrupole_coupling_size_MHz": 80.2, "highest_NQR_line_MHz": 43.6}, "Au2": {"Vzz_1e21_V_per_m2": -8.72, "asymmetry": 0.24, "Vzz_axis": "at 18° to its shortest bond (to Au)", "isotope": "197Au", "quadrupole_coupling_size_MHz": 115, "highest_NQR_line_MHz": 58.2}, "Au3": {"Vzz_1e21_V_per_m2": 7.08, "asymmetry": 0.47, "Vzz_axis": "at 45° to its shortest bond (to Au)", "isotope": "197Au", "quadrupole_coupling_size_MHz": 93.7, "highest_NQR_line_MHz": 48.5}, "Sn": {"Vzz_1e21_V_per_m2": -12.2, "asymmetry": 0.17}}}, "ground_state": {"method": "r²SCAN", "program": "dft", "energy_above_hull_meV_per_atom": 67, "magnetic_order": "none"}, "notes_on_the_results": {"notes": ["By Löwdin's projections in the DFT code, Au1's d orbitals hold 9.71 electrons, and dxy + dx²−y² − (dxz + dyz)/2 − dz² is +0.06, with z along the axis of Vzz; Au2's d orbitals hold 9.75 electrons, and dxy + dx²−y² − (dxz + dyz)/2 − dz² is +0.02, with z along the axis of Vzz; Au3's d orbitals hold 9.74 electrons, and dxy + dx²−y² − (dxz + dyz)/2 − dz² is +0.01, with z along the axis of Vzz. These counts move charge from anions to cations, so they compare only between sites with like neighbours, and to about 0.03 electron. A positive imbalance makes Vzz more positive, but uneven p orbitals, which aren't counted, often outweigh it.", "The gradient at Au1, Au2 and Au3 is less sure than the known error says. Those of linear gold(I) were 11 to 38% too small, and those of square-planar gold(III) up to 1.9 mm/s off, most of all where the measured one is near zero.", "At Ag and Sn, a coarser mesh of k-points may change the gradient by up to a quarter, or by 0.04 × 10²¹ V/m² where it is small.", "The remaining notes are on the crystal's structure and ground state.", "The crystal's relaxation moved far from the starting structure."]}, "run_times": {"this_property": ["r²SCAN single point with electric field gradients (14 atoms, 720 k-points): 52 s on 16 vCPUs (Intel Xeon).", "r²SCAN single point with electric field gradients on a coarser k-mesh as a check (14 atoms, 336 k-points): 63 s on 4 vCPUs (Intel Xeon).", "r²SCAN single point (14 atoms, 336 k-points): 63 s on 16 vCPUs (Intel Xeon).", "Together these used 35 vCPU-minutes."]}}